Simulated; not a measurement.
{"formula": "Ba2Fe2Ti4O13", "space_group": "C2/m", "property": "magnetic ground state among collinear orders", "method": {"name": "r²SCAN+U (U = 2.5 eV on Fe and 1.4 eV on Ti)", "program": "dft", "known_error": "On oxides and halides with a U in our tests, it told rightly whether a magnet has a net moment or is an antiferromagnet in 158 of 184, missed measured ordered moments by 0.3 μB on average, and gave an order to 10 of 11 that really have none. Its competing phases and elements may have used one too. Put on one zero, their energies agreed within 0.13 meV per atom in nine of ten, but about one magnetic run in fifty ended in another state."}, "notes": ["The moments are spins alone, and a site's is that within a sphere whose radius is about 0.4 of its atom's shortest bond.", "A label such as O3 counts that element's sites, in the structure's order.", "In our tests on oxides, the gap in r²SCAN with a U missed measured ones by 0.5 eV on average, and was about as often too wide as too narrow."], "caution": "Some of these results are doubtful; see the notes after them.", "values": {"magnetic_order": "antiferromagnetic", "kind_of_order_is_decided_in_this_method": true, "net_moment_μB_per_formula_unit": 0.0, "site_moments_μB": {"Fe": [3.89, -3.89], "O3": [0.09, -0.09], "O4": [0.11, -0.11], "O6": [0.07, -0.07], "O7": [0.09, -0.09]}, "list_of_orders": [{"order": "the ground state's order (spins opposed in all of the Fe–Fe pairs at 3.90 Å, half at 4.65 Å, half at 5.33 Å and half at 7.88 Å)", "energy_meV_per_magnetic_atom": -95}, {"order": "spins opposed in none of the Fe–Fe pairs at 3.90 Å, all at 4.65 Å, all at 5.33 Å and none at 7.88 Å", "energy_meV_per_magnetic_atom": -1.7}, {"order": "spins opposed in none of the Fe–Fe pairs at 3.90 Å, all at 4.65 Å, none at 5.33 Å and none at 7.88 Å", "energy_meV_per_magnetic_atom": -1.5}, {"order": "spins opposed in none of the Fe–Fe pairs at 3.90 Å, all at 4.65 Å, all at 5.33 Å and all at 7.88 Å", "energy_meV_per_magnetic_atom": -1.4}, {"order": "parallel spins", "energy_meV_per_magnetic_atom": 0}]}, "structure": {"cell": {"a": 15.257, "b": 3.893, "c": 9.161, "beta": 98.69}, "sites": [["Ba", "4i", 0.4499, 0, 0.2314], ["Fe", "4i", 0.2408, 0, 0.7673], ["Ti", "4i", 0.1212, 0, 0.0898], ["Ti", "4i", 0.168, 0, 0.4378], ["O", "2a", 0, 0, 0], ["O", "4i", 0.0708, 0, 0.299], ["O", "4i", 0.1286, 0, 0.6148], ["O", "4i", 0.1642, 0, 0.9151], ["O", "4i", 0.2354, 0, 0.2404], ["O", "4i", 0.2992, 0, 0.569], ["O", "4i", 0.3683, 0, 0.8874]], "relaxed_in": "r²SCAN+U (U = 2.5 eV on Fe and 1.4 eV on Ti)", "starting_structure": "a calculated one from the Alexandria database"}, "ground_state": {"method": "r²SCAN+U", "program": "dft", "energy_above_hull_meV_per_atom": 7}, "notes_on_the_results": {"notes": ["By their coarse meshes of k-points, the list's energies can be several meV off.", "Spins are opposed in all of the Fe–Fe pairs at 3.89 Å and in half at 4.66 Å. The spins form (110) layers 2.0 Å apart, two up and two down. The pairs that O bridges at over 140° are Fe–O–Fe at 3.89 Å (158°), all opposed.", "This is the lowest state found from ten collinear starts. The list's distances and energies, per Fe, are from rougher runs with fewer k-points, on the structure relaxed from parallel spins. With the two compared states relaxed and with the full k-points, this state lies 98 meV per Fe below parallel spins. The list leaves out further states, from −1.2 up."]}}